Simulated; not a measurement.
{"formula": "Cs4Ga2Se5", "space_group": "P-1", "property": "band gap under pressure", "method": {"name": "r²SCAN+rVV10, from cells of slightly less and more volume with the shape and atoms relaxed, at 0 K", "program": "dft", "known_error": "In our tests of r²SCAN on nine mostly stiff crystals without moments, the gap's dE/d ln V was on average 1.0 eV from the measured one and its dE/dP 7 meV per GPa, though a soft crystal's error per GPa can be many times that."}, "notes": ["The remaining notes are on the crystal's structure and ground state.", "The gap in r²SCAN+rVV10 is typically 20 to 30% too narrow, by our tests."], "caution": "Some of these results are doubtful; see the notes after them.", "structure": {"cell": {"a": 7.726, "b": 9.436, "c": 11.179, "alpha": 75.84, "beta": 87.34, "gamma": 80.62}, "sites": [["Cs", "2i", 0.0375, 0.1155, 0.2459], ["Cs", "2i", 0.2127, 0.5763, 0.3683], ["Cs", "2i", 0.4194, 0.8249, 0.5885], ["Cs", "2i", 0.4176, 0.7918, 0.9981], ["Ga", "2i", 0.0947, 0.4127, 0.9015], ["Ga", "2i", 0.2723, 0.2186, 0.7088], ["Se", "2i", 0.092, 0.1602, 0.9003], ["Se", "2i", 0.1382, 0.1922, 0.5315], ["Se", "2i", 0.2034, 0.4543, 0.0885], ["Se", "2i", 0.2687, 0.4837, 0.7191], ["Se", "2i", 0.4422, 0.9166, 0.2623]], "relaxed_in": "r²SCAN+rVV10", "starting_structure": "a measured one from the Crystallography Open Database"}, "values": {"gap_slope_with_pressure_meV_per_GPa": 20.7, "gap_slope_with_log_volume_eV": -0.29, "least_direct_gap_slope_with_log_volume_eV": -0.19, "hydrostatic_bulk_modulus_GPa": 14.2}, "ground_state": {"method": "r²SCAN+rVV10", "program": "dft", "energy_above_hull_meV_per_atom": 3, "band_gap_eV": 2.68, "magnetic_order": "none"}, "notes_on_the_results": {"notes": ["With 2% less and more volume (steps of 0.02 in ln V), and the shape and atoms relaxed, the pressure changes by +0.30 and −0.27 GPa, which is a bulk modulus of 14.2 GPa. Each 1% of volume changes a by 0.66%, b by 0.09% and c by 0.24%, and the angles too.", "The r²SCAN+rVV10 gap changes by +6 meV when squeezed and by −6 meV when stretched, so dE/d ln V is −0.29 eV and dE/dP is 20.7 meV per GPa.", "The least direct gap changes by +4 meV when squeezed and by −3 meV when stretched, so its dE/d ln V is −0.19 eV and its dE/dP is 13.4 meV per GPa.", "A slope of under 1 eV in the volume is within the method's error, so even its sign is unsure."]}, "run_times": {"this_property": ["r²SCAN+rVV10 relaxation in a fixed cell, 11 runs (22 atoms, 60 k-points): from 40 s (3 steps) to 4.3 min (5 steps) on 16 vCPUs, summing to 20 min.", "r²SCAN+rVV10 single point with band energies, 3 runs (22 atoms, 18 k-points): from 23 s to 39 s (both of those: bands at 31 k-points) on 16 vCPUs, summing to 87 s.", "Together these used 5.8 vCPU-hours."]}}